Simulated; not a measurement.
{"formula": "C20H40Cl2CoN8O6", "space_group": "P-1", "property": "relaxed structure and formation energy", "method": {"name": "r²SCAN+rVV10", "program": "dft", "known_error": "On molecular and organic crystals with hydrogen in our tests, none with a Hubbard U, it put 14 formation energies 0.1 eV per atom below their measured enthalpies, and made volumes 5% too small, on average. Its competing phases and elements may have used one too. Put on one zero, their energies agreed within 0.13 meV per atom in nine of ten, but about one magnetic run in fifty ended in another state."}, "notes": ["The hull is built from a list of measured and predicted phases of these elements, in the same method. Most of those were relaxed by a learned potential and then loosely by DFT, which in a few left the potential's cell as it was.", "In our tests the cohesive energies of 22 transition metals missed by 0.4 eV per atom on average, and a compound carries its elements' errors in proportion.", "The formation energy leaves out zero-point energy, which matters with so much hydrogen.", "An organic compound can lie far above the hull and still keep, since its bonds change only over high barriers.", "The groups are judged by their atoms' distances, and leave out bonds to metals.", "A label such as N1 counts that element's sites, in the structure's order.", "Our list of phases has no other structure of this formula, so none was compared.", "Without a U, the gap in r²SCAN+rVV10 of a compound with moments on an open d shell can be several times too narrow.", "r²SCAN+rVV10 can choose the wrong magnetic order, or give one to a crystal that really has none."], "caution": "Some of these results are doubtful; see the notes after them.", "values": {"formation_energy_eV_per_atom": -0.352, "energy_above_hull_meV_per_atom": 134, "cohesive_energy_eV_per_atom": 4.39, "band_gap_eV": 1.78, "gap_is_direct": true, "least_direct_gap_eV": 1.78, "density_g_per_cm3": 1.47, "volume_Å3_per_atom": 9.05, "magnetic_order": "ferromagnetic", "kind_of_order_is_decided_in_this_method": false, "net_moment_μB_per_formula_unit": 3.0, "covalent_groups_of_non_metals_per_formula_unit": {"C10H14N4": 2, "H2O": 6}, "dimensions_of_bonding": 2, "is_polar": false, "nearest_neighbours_Å": {"H–O": 0.97, "H–C": 1.07, "N–C": 1.32, "N–Co": 2.1, "H–Cl": 2.15}, "neighbours": {"N1 and N3": "2 C at 1.32 to 1.37 Å (106° apart) and 1 Co at 2.10 to 2.11 Å", "N2 and N4": "3 C at 1.35 to 1.46 Å", "H1 and H16": "1 O at 0.97 to 0.98 Å, facing 1 Cl at 2.26 Å (O–H···Cl 173 to 175°)", "H2, H5, H7, H8, H9, H10, H12, H13, H14, H15, H17, H18, H19 and H20": "1 C at 1.07 to 1.10 Å", "H3": "1 O at 0.99 Å, facing 1 O at 1.72 Å (O–H···O 171°)", "H4 and H11": "1 O at 0.98 Å, facing 1 Cl at 2.15 to 2.20 Å (O–H···Cl 169 to 174°)", "H6": "1 O at 0.98 Å, facing 1 O at 1.77 Å (O–H···O 169°)", "Co": "4 N (2 at 2.10 and 2 at 2.11 Å) and 2 O at 2.14 Å [CoN₄O₂ octahedron, angles 86 to 94°]", "C1, C3, C6 and C9": "1 H at 1.07 to 1.08 Å, 1 C at 1.36 to 1.37 Å and 1 N at 1.37 to 1.38 Å (C–C–N 106 to 109°)", "C2 and C5": "1 H at 1.08 Å and 2 N at 1.32 to 1.35 Å (N–C–N 111°)", "C4 and C10": "2 H at 1.09 Å (108° apart), 1 N at 1.46 Å and 1 C at 1.52 Å (N–C–C 111 to 112°)", "C7 and C8": "2 H at 1.09 to 1.10 Å (106 to 107° apart) and 2 C at 1.52 Å (C–C–C 112 to 113°)", "O1 and O3": "2 H at 0.97 to 0.98 Å (104 to 105° apart)", "O2": "2 H at 0.98 and 0.99 Å (105° apart) and 1 Co at 2.14 Å", "Cl": "4 H (1 at 2.15, 1 at 2.20 and 2 at 2.26 Å)"}, "lowest_mixture_of_other_formulas": [{"formula": "NH3·H2O", "space_group": "Pbca", "share_of_atoms": 0.545, "formation_energy_eV_per_atom": -0.675}, {"formula": "C", "share_of_atoms": 0.253}, {"formula": "NH4Cl", "space_group": "P-43m", "share_of_atoms": 0.156, "formation_energy_eV_per_atom": -0.706, "structure_is_from": "the Materials Project"}, {"formula": "CH4", "space_group": "I-43m", "share_of_atoms": 0.033, "formation_energy_eV_per_atom": -0.258, "structure_is_from": "the Materials Project"}, {"formula": "Co", "share_of_atoms": 0.013}], "energy_above_that_mixture_meV_per_atom": 134}, "structure": {"cell": {"a": 7.763, "b": 9.813, "c": 10.168, "alpha": 115.2, "beta": 90.61, "gamma": 95.24}, "sites": [["N", "2i", 0.0724, 0.033, 0.2123], ["N", "2i", 0.1773, 0.9941, 0.394], ["N", "2i", 0.2362, 0.9199, 0.9133], ["N", "2i", 0.4273, 0.7667, 0.7919], ["H", "2i", 0.0172, 0.4516, 0.7614], ["H", "2i", 0.0442, 0.2693, 0.3366], ["H", "2i", 0.085, 0.3233, 0.1281], ["H", "2i", 0.1391, 0.2552, 0.9678], ["H", "2i", 0.1427, 0.8146, 0.1797], ["H", "2i", 0.1819, 0.5525, 0.2303], ["H", "2i", 0.1774, 0.2185, 0.5644], ["H", "2i", 0.2128, 0.6872, 0.879], ["H", "2i", 0.197, 0.8004, 0.4241], ["H", "2i", 0.2251, 0.9714, 0.5843], ["H", "2i", 0.3161, 0.5454, 0.0433], ["H", "2i", 0.3203, 0.5573, 0.524], ["H", "2i", 0.3575, 0.1175, 0.8968], ["H", "2i", 0.3571, 0.352, 0.2682], ["H", "2i", 0.4035, 0.0763, 0.2535], ["H", "2i", 0.4655, 0.6312, 0.1592], ["H", "2i", 0.4507, 0.5428, 0.7442], ["H", "2i", 0.4815, 0.8786, 0.3422], ["H", "2i", 0.5128, 0.6606, 0.5124], ["H", "2i", 0.4981, 0.8431, 0.4963], ["Co", "1a", 0, 0, 0], ["C", "2i", 0.0847, 0.1669, 0.3364], ["C", "2i", 0.1294, 0.9313, 0.2507], ["C", "2i", 0.1505, 0.1446, 0.4502], ["C", "2i", 0.2572, 0.917, 0.4704], ["C", "2i", 0.2807, 0.7804, 0.8647], ["C", "2i", 0.3601, 0.999, 0.8697], ["C", "2i", 0.4525, 0.9217, 0.4572], ["C", "2i", 0.4612, 0.5729, 0.5451], ["C", "2i", 0.4791, 0.905, 0.7942], ["C", "2i", 0.503, 0.6269, 0.7074], ["O", "2i", 0.0819, 0.5057, 0.2605], ["O", "2i", 0.0995, 0.2263, 0.0441], ["O", "2i", 0.34, 0.622, 0.1436], ["Cl", "2i", 0.243, 0.3645, 0.8322]], "relaxed_in": "r²SCAN+rVV10", "before_relaxation": {"source": "a measured one from the Crystallography Open Database", "space_group": "P-1", "cell": {"a": 7.969, "b": 9.979, "c": 10.259, "alpha": 114.97, "beta": 90.83, "gamma": 93.7}, "sites": [["N", "2i", 0.0824, 0.0369, 0.2114], ["N", "2i", 0.1867, 1, 0.3924], ["N", "2i", 0.2305, 0.9147, 0.9084], ["N", "2i", 0.418, 0.7616, 0.7875], ["H", "2i", 0.0121, 0.4639, 0.7693], ["H", "2i", 0.0516, 0.2565, 0.3409], ["H", "2i", 0.0827, 0.3049, 0.1089], ["H", "2i", 0.1273, 0.2429, 0.967], ["H", "2i", 0.1543, 0.8404, 0.1885], ["H", "2i", 0.1622, 0.5425, 0.2266], ["H", "2i", 0.1695, 0.2157, 0.5416], ["H", "2i", 0.2127, 0.7007, 0.8686], ["H", "2i", 0.2167, 0.8217, 0.4312], ["H", "2i", 0.2386, 0.9712, 0.5705], ["H", "2i", 0.3188, 0.551, 0.0511], ["H", "2i", 0.337, 0.5513, 0.5249], ["H", "2i", 0.3591, 0.0916, 0.8907], ["H", "2i", 0.3849, 0.3629, 0.276], ["H", "2i", 0.4342, 0.0784, 0.2432], ["H", "2i", 0.4446, 0.63, 0.151], ["H", "2i", 0.4505, 0.5471, 0.7337], ["H", "2i", 0.4803, 0.8893, 0.3576], ["H", "2i", 0.4962, 0.6478, 0.5168], ["H", "2i", 0.4958, 0.8557, 0.4931], ["Co", "1a", 0, 0, 0], ["C", "2i", 0.0873, 0.1673, 0.3351], ["C", "2i", 0.1431, 0.939, 0.2507], ["C", "2i", 0.1521, 0.1455, 0.4467], ["C", "2i", 0.2646, 0.9235, 0.4698], ["C", "2i", 0.2741, 0.7774, 0.8575], ["C", "2i", 0.3549, 0.9911, 0.8693], ["C", "2i", 0.4543, 0.9244, 0.4582], ["C", "2i", 0.4577, 0.57, 0.5448], ["C", "2i", 0.4697, 0.8978, 0.7953], ["C", "2i", 0.4942, 0.6225, 0.7042], ["O", "2i", 0.0769, 0.5072, 0.2538], ["O", "2i", 0.0936, 0.2238, 0.036], ["O", "2i", 0.3385, 0.6196, 0.1353], ["Cl", "2i", 0.2482, 0.3562, 0.8279]]}}, "measured": ["Measured at 291 K: a = 7.969 Å, b = 9.979 Å, c = 10.259 Å, α = 114.97°, β = 90.83° and γ = 93.70° (Su et al., Acta Crystallographica E, 2009; COD 2221452). The relaxed volume is 5.5% smaller. In the measured cell, the relaxed fractional coordinates put every atom but H within 0.13 Å of its measured place, and every H within 0.28 Å. A measured place of H is often rough, above all where it was found with X-rays, which hardly see H and put it too near the atom that it is bonded to."], "notes_on_the_results": {"notes": ["DFT reaches this structure both by itself and after a learned potential has taken the relaxation's first steps. No distortion of lower symmetry was looked for, except any that an order of spins or orbitals brings, so the crystal may be unstable against one.", "Its volume ends 5% smaller than in the measured structure from which it began. The calculation leaves out thermal and zero-point expansion.", "The strongest bonds, judged by their lengths, form layers, separate H₂O groups and single Cl atoms, and the shortest contact between those is H–O at 1.72 Å. Between atoms other than H it is O–O at 2.70 Å.", "The formation energy is relative to N₂ molecules, H₂ molecules, ferromagnetic fcc Co (lower in r²SCAN+rVV10 than its usual form), graphite, O₂ molecules and Cl₂ molecules.", "The magnetic order is undecided, since the lowest states are too close to rank with confidence. The spins lie 7.8 Å or more apart and hardly couple, so they would be paramagnetic at all but the lowest temperatures.", "With one of its ions in another spin state, the crystal lies lower than in the state to which the values belong.", "The band gap is direct, at Γ. Both edges of the gap belong to the minority spin. The valence bands are as high at the zone-boundary point k = (0, 0.5, −0.5), to within 0.01 eV. The conduction bands are as low at the zone-boundary point k = (0, 0.5, 0), to within 0.01 eV. Here k is in the reciprocal axes of the conventional cell."]}, "run_times": {"relaxation_and_ground_state": ["The learned potential PET-OMat, first guess at the structure, which DFT may not use (77 atoms): 61 s on 4 vCPUs (AMD EPYC).", "r²SCAN+rVV10 single point, 19 runs: from 18 s (77 atoms, 18 k-points, light settings) to 2.0 min (77 atoms, 64 k-points, spin-polarised) on 16 vCPUs (AMD EPYC), summing to 12 min.", "r²SCAN+rVV10 relaxation, 8 runs (spin-polarised): from 41 s (77 atoms, 18 k-points, 2 steps) to 2.5 min (154 atoms, 32 k-points, 2 steps) on 16 vCPUs (AMD EPYC), summing to 13 min.", "r²SCAN+rVV10 single point with band energies, 2 runs (77 atoms, 64 k-points, spin-polarised): 88 s (bands at 21 k-points) and 1.9 min (bands at 65 k-points) on 16 vCPUs (AMD EPYC).", "Together these used 7.5 vCPU-hours."]}}